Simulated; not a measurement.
{"material": "amorphous SiO₂/largely crystalline HfO₂ with an oxide layer of 50% Ba and 50% Sr", "family": "dipole layers between amorphous silica and largely crystalline hafnia", "design": {"dopant": "Ba", "codopant": "Sr", "share": 50}, "added_cations_1e14_per_cm2": {"Ba": 3.63, "Sr": 3.63}, "method": "Learned potentials made this structure. NEP89 quenched the two films, and PET-MAD relaxed them, and then, with every mass set to 25 u, melted the middle of the stack at 5000 K, held it at 3200 K for 4.5 ps, cooled it to 1400 K in 9 ps and then to 100 K, and relaxed it. r²SCAN at 500 eV (PAW, Γ point, dipole correction) then relaxed it for up to 12 steps, towards 0.12 eV/Å. Atoms tagged 0 stayed where the potentials put them, and those tagged 2 moved as one body. The undoped stacks' and crystalline oxides' values were calculated beforehand in the DFT code, with the same PAW files. A threshold shift is the vacuum step of a blank, which is the same stack with a layer of HfO₂, less this stack's.", "check_against_measurements": "This method missed its check: for six elements, differences between mean shifts were 0.32 V off, where 0.25 was allowed and predicting no change gives 0.44. That supports a large change's direction, and not its size. The other quantities are unchecked. No measured shift was compared for Ba. Measured with Sr alone, in other stacks: the most negative of five caps of unknown dose (Kirsch et al., Applied Physics Letters, 2008), whose shifts were 0.25 to 0.6 V in size (Sivasubramani et al., VLSI Symposium 2007).", "limits": "There is no silicon channel, gate metal or fixed charge, and the layer was put at the interface by hand. The potentials have no explicit long-range electrostatics. PET-MAD's energies favour large dipoles more than r²SCAN's do, so it probably exaggerates differences between layers. The slab's free faces can set its gap. The melt's height is fixed by an assumed volume for each oxide, which the added thickness mostly repeats.", "note": "This is one small glass. Its step scatters from glass to glass by 0.6 to 1.2 V, depending on the layer, so only the mean of many is a prediction. A state's shares are as the DFT code divides it among the atoms, and another division would give other shares.", "zero_of_the_shifts": "The blank only adds HfO₂ to HfO₂, which should shift nothing, yet its vacuum step lies 0.26 ± 0.05 V from that of the stack with no layer, for an unknown cause. So the zero of these shifts is unsure by about that much, and those from the blank were mostly more negative than the measured ones.", "threshold_shift_of_all_cells_V": {"mean": -1.174, "standard_error": 0.09, "cells": 127, "mean_from_the_stack_with_no_layer": -0.912}, "r2SCAN": {"vacuum_step_hafnia_less_silica_eV": 0.507, "slab_gap_eV": 3.403, "highest_filled_state_shares": {"O": 0.93, "Si": 0.0, "Hf": 0.03, "Sr": 0.04, "Ba": 0.0}, "lowest_empty_state_shares": {"O": 0.69, "Si": 0.24, "Hf": 0.0, "Sr": 0.01, "Ba": 0.05}, "threshold_shift_V": -1.255, "largest_force_left_eV_per_angstrom": 0.103, "dopants": {"Ba": {"effective_coordination_number": 4.71, "oxygen_bond_angstrom": 2.683, "share_of_its_oxygens_on_Si": 0.68, "share_of_its_oxygens_on_Hf": 0.47}, "Sr": {"effective_coordination_number": 5.13, "oxygen_bond_angstrom": 2.497, "share_of_its_oxygens_on_Si": 0.58, "share_of_its_oxygens_on_Hf": 0.53}}, "Si_O_Si_bridges": 41, "oxygens_on_one_Si": 14, "O_O_bonds": 0}, "structure_from_the_learned_potentials": {"cell_angstrom": [10.5, 10.5, 29.0], "elements": "O Si Si O Si Si O O O O O O O O Si Si O Si O O Si O Si O O O O O O O O O Si Si Si Si O Si O O O O O O O O O Si Si Si O O Si O Si Si Si O O Si O Si O O O O O O O O Si O O O O Hf O Hf Hf O O Hf O O Hf O O O O O O O O O Hf O O O O Hf Hf O Hf Hf Hf O O Hf O Hf O O Hf Hf Hf O Hf O Hf Hf O Hf O O O O O O O O O O O O Hf O O Hf O O Hf Hf O O O O O O Sr Sr O Ba Sr Sr Ba O O O Ba Ba", "tags": "0011110101001001111010101000011110000011100111111000010001011110000010012121122121112112222211121212122112222122222112121111111221211112222112121111111111111111", "positions_angstrom": [[3.792, 8.636, 7.451], [7.759, 6.128, 5.718], [8.337, 1.828, 8.604], [3.287, 8.194, 11.74], [0.645, 8.331, 8.794], [9.572, 8.752, 11.048], [2.529, 9.743, 5.522], [3.99, 4.95, 9.6], [0.84, 8.974, 7.325], [9.906, 7.309, 8.636], [9.82, 1.981, 7.854], [0.315, 0.647, 5.834], [8.002, 8.983, 10.6], [5.934, 2.507, 5.428], [5.158, 8.145, 8.192], [1.896, 8.303, 15.463], [10.305, 4.745, 11.891], [3.16, 1.083, 8.864], [6.032, 7.977, 14.629], [5.305, 6.587, 7.81], [3.622, 3.56, 10.429], [7.894, 6.068, 7.329], [6.034, 6.73, 15.665], [7.062, 10.428, 5.382], [7.232, 2.839, 9.286], [6.581, 5.103, 5.27], [7.075, 1.338, 7.58], [5.059, 8.904, 5.144], [7.426, 7.683, 5.309], [4.833, 8.34, 9.743], [9.758, 9.586, 12.422], [6.181, 0.441, 9.955], [9.147, 5.709, 11.35], [0.003, 4.905, 5.857], [1.467, 10.311, 6.607], [2.9, 5.617, 5.651], [6.392, 8.9, 7.45], [5.436, 4.038, 5.735], [6.225, 5.322, 14.888], [7.398, 6.962, 16.605], [8.738, 0.854, 9.836], [0.161, 3.307, 5.704], [8.515, 2.015, 5.531], [5.018, 2.726, 10.43], [9.97, 7.212, 11.343], [2.645, 2.456, 9.633], [3.092, 10.333, 9.914], [7.549, 0.052, 10.672], [5.804, 1.888, 9.259], [7.073, 1.446, 5.961], [10.377, 5.223, 7.456], [4.625, 1.343, 8.159], [3.629, 8.592, 5.815], [8.804, 5.284, 9.761], [6.535, 8.962, 5.811], [9.963, 1.967, 6.234], [4.356, 5.309, 8.075], [2.893, 4.013, 11.753], [9.2, 5.596, 5.136], [8.809, 0.213, 13.223], [2.083, 7.864, 9.442], [3.284, 8.725, 10.267], [0.09, 9.365, 9.941], [1.372, 5.433, 5.183], [4.016, 4.548, 5.064], [2.956, 5.472, 7.276], [5.168, 4.098, 7.35], [2.117, 0.875, 7.68], [9.676, 1.508, 13.511], [3.246, 7.139, 5.243], [9.157, 5.873, 8.309], [1.146, 9.792, 15.434], [4.25, 7.43, 23.936], [0.719, 1.111, 20.047], [0.752, 10.244, 23.891], [7.66, 2.402, 18.523], [2.275, 9.321, 18.17], [0.752, 3.624, 22.401], [4.252, 8.876, 22.414], [7.772, 3.771, 20.291], [6.004, 5.039, 21.92], [4.194, 7.954, 17.959], [9.44, 9.046, 18.245], [7.698, 9.021, 20.21], [4.251, 3.623, 22.403], [8.267, 9.969, 14.533], [4.261, 4.293, 20.158], [6.003, 10.289, 21.93], [0.751, 4.989, 23.876], [7.749, 10.243, 23.891], [7.754, 4.99, 23.876], [2.502, 5.038, 21.92], [7.845, 6.305, 20.04], [2.103, 4.09, 18.137], [2.365, 10.42, 19.848], [7.749, 2.186, 23.932], [1.65, 7.456, 14.121], [7.749, 7.43, 23.935], [9.458, 6.53, 18.164], [6.0, 6.286, 23.506], [7.718, 7.68, 18.561], [4.249, 2.184, 23.934], [0.752, 8.877, 22.416], [0.788, 2.538, 18.512], [9.501, 5.124, 19.726], [2.502, 2.509, 22.119], [9.502, 7.763, 22.125], [7.751, 8.877, 22.415], [9.5, 10.289, 21.935], [2.375, 5.126, 19.772], [6.0, 7.762, 22.123], [2.5, 10.29, 21.932], [9.5, 6.284, 23.506], [9.5, 1.042, 23.515], [2.501, 6.285, 23.506], [1.169, 1.877, 16.605], [0.649, 7.742, 18.529], [0.751, 2.186, 23.931], [9.494, 10.44, 19.786], [6.0, 1.038, 23.513], [5.657, 6.919, 19.04], [2.518, 0.375, 16.63], [0.736, 3.806, 20.296], [5.805, 1.472, 18.613], [9.536, 3.776, 18.2], [4.238, 9.444, 20.15], [7.786, 1.005, 20.077], [9.5, 2.51, 22.121], [4.255, 10.242, 23.888], [7.895, 5.982, 12.26], [4.252, 4.989, 23.877], [0.733, 9.065, 20.254], [9.504, 1.303, 18.293], [6.587, 4.216, 18.069], [6.084, 10.369, 19.716], [9.502, 5.038, 21.919], [5.999, 2.51, 22.12], [7.75, 3.625, 22.402], [2.502, 7.764, 22.124], [7.607, 2.117, 16.517], [6.134, 5.122, 19.795], [2.501, 1.04, 23.514], [4.711, 6.596, 16.606], [0.751, 7.43, 23.935], [0.658, 6.315, 19.987], [4.068, 1.137, 15.812], [3.387, 8.786, 16.03], [2.776, 1.349, 18.519], [6.05, 10.342, 15.718], [8.124, 4.467, 16.163], [2.787, 6.869, 18.825], [0.579, 2.414, 11.632], [9.66, 0.837, 15.989], [1.783, 6.328, 12.093], [9.345, 7.66, 14.713], [6.047, 9.203, 17.978], [7.552, 0.527, 12.202], [1.01, 7.459, 16.567], [5.543, 6.668, 12.539], [4.351, 3.422, 16.958]]}, "structure_after_r2SCAN": {"cell_angstrom": [10.5, 10.5, 29.0], "elements": "O Si Si O Si Si O O O O O O O O Si Si O Si O O Si O Si O O O O O O O O O Si Si Si Si O Si O O O O O O O O O Si Si Si O O Si O Si Si Si O O Si O Si O O O O O O O O Si O O O O Hf O Hf Hf O O Hf O O Hf O O O O O O O O O Hf O O O O Hf Hf O Hf Hf Hf O O Hf O Hf O O Hf Hf Hf O Hf O Hf Hf O Hf O O O O O O O O O O O O Hf O O Hf O O Hf Hf O O O O O O Sr Sr O Ba Sr Sr Ba O O O Ba Ba", "tags": "0011110101001001111010101000011110000011100111111000010001011110000010012121122121112112222211121212122112222122222112121111111221211112222112121111111111111111", "positions_angstrom": [[3.792, 8.636, 7.451], [7.759, 6.128, 5.718], [8.349, 1.8, 8.62], [3.234, 8.141, 11.75], [0.653, 8.316, 8.797], [9.573, 8.676, 11.061], [2.529, 9.743, 5.522], [3.982, 4.915, 9.588], [0.84, 8.974, 7.325], [9.907, 7.306, 8.611], [9.82, 1.981, 7.854], [0.315, 0.647, 5.834], [8.017, 8.921, 10.573], [5.934, 2.507, 5.428], [5.158, 8.145, 8.192], [1.484, 7.634, 15.708], [10.317, 4.611, 11.787], [3.157, 1.066, 8.882], [5.89, 7.564, 14.828], [5.305, 6.587, 7.81], [3.626, 3.534, 10.446], [7.894, 6.068, 7.329], [5.901, 6.265, 15.81], [7.062, 10.428, 5.382], [7.244, 2.8, 9.309], [6.581, 5.103, 5.27], [7.075, 1.338, 7.58], [5.059, 8.904, 5.144], [7.426, 7.683, 5.309], [4.821, 8.321, 9.74], [9.748, 9.49, 12.441], [6.188, 0.403, 9.962], [9.156, 5.617, 11.331], [0.003, 4.905, 5.857], [1.467, 10.311, 6.607], [2.9, 5.617, 5.651], [6.392, 8.9, 7.45], [5.436, 4.038, 5.735], [6.259, 4.971, 14.899], [7.202, 6.458, 16.819], [8.739, 0.779, 9.801], [0.161, 3.307, 5.704], [8.515, 2.015, 5.531], [5.025, 2.706, 10.439], [9.96, 7.122, 11.308], [2.642, 2.422, 9.682], [3.092, 10.298, 9.912], [7.565, -0.009, 10.665], [5.81, 1.854, 9.284], [7.073, 1.446, 5.961], [10.377, 5.223, 7.456], [4.625, 1.343, 8.159], [3.629, 8.592, 5.815], [8.761, 5.278, 9.738], [6.535, 8.962, 5.811], [9.963, 1.967, 6.234], [4.356, 5.309, 8.075], [2.98, 4.004, 11.809], [9.2, 5.596, 5.136], [8.728, 0.01, 13.298], [2.099, 7.837, 9.404], [3.276, 8.683, 10.28], [0.108, 9.31, 9.974], [1.372, 5.433, 5.183], [4.016, 4.548, 5.064], [2.956, 5.472, 7.276], [5.168, 4.098, 7.35], [2.117, 0.875, 7.68], [9.591, 1.268, 13.758], [3.246, 7.139, 5.243], [9.157, 5.873, 8.309], [0.731, 9.124, 15.733], [3.931, 6.667, 24.224], [0.404, 0.354, 20.343], [0.434, 9.481, 24.179], [7.388, 1.676, 18.819], [1.938, 8.56, 18.439], [0.433, 2.862, 22.689], [3.934, 8.113, 22.702], [7.459, 3.031, 20.567], [5.685, 4.276, 22.208], [3.918, 7.212, 18.16], [9.137, 8.267, 18.566], [7.367, 8.291, 20.486], [3.932, 2.861, 22.691], [8.074, 9.643, 14.475], [3.956, 3.556, 20.407], [5.685, 9.526, 22.218], [0.432, 4.227, 24.164], [7.43, 9.481, 24.178], [7.435, 4.228, 24.164], [2.183, 4.275, 22.208], [7.532, 5.583, 20.341], [1.777, 3.341, 18.452], [2.044, 9.632, 20.141], [7.43, 1.423, 24.22], [1.254, 6.936, 14.276], [7.43, 6.668, 24.223], [9.121, 5.738, 18.44], [5.682, 5.523, 23.794], [7.423, 6.957, 18.854], [3.931, 1.421, 24.222], [0.433, 8.115, 22.704], [0.472, 1.787, 18.832], [9.191, 4.385, 20.035], [2.183, 1.747, 22.407], [9.183, 7.0, 22.412], [7.433, 8.114, 22.703], [9.181, 9.527, 22.222], [2.07, 4.402, 20.058], [5.682, 7.0, 22.411], [2.182, 9.528, 22.22], [9.182, 5.522, 23.794], [9.181, 0.28, 23.803], [2.182, 5.523, 23.794], [0.908, 1.191, 16.895], [0.332, 6.98, 18.766], [0.433, 1.423, 24.219], [9.186, 9.686, 20.077], [5.682, 0.276, 23.801], [5.351, 6.16, 19.24], [2.186, -0.379, 16.929], [0.42, 3.064, 20.582], [5.51, 0.756, 18.904], [9.226, 3.017, 18.503], [3.923, 8.704, 20.429], [7.488, 0.271, 20.355], [9.182, 1.748, 22.409], [3.937, 9.479, 24.176], [7.932, 5.878, 12.294], [3.934, 4.227, 24.164], [0.425, 8.298, 20.528], [9.201, 0.526, 18.541], [6.293, 3.512, 18.362], [5.767, 9.636, 20.012], [9.183, 4.275, 22.207], [5.681, 1.748, 22.408], [7.431, 2.862, 22.69], [2.183, 7.001, 22.412], [7.285, 1.454, 16.788], [5.83, 4.406, 20.092], [2.182, 0.278, 23.802], [4.565, 6.024, 16.696], [0.433, 6.667, 24.223], [0.359, 5.582, 20.242], [3.749, 0.369, 16.121], [2.976, 8.053, 16.272], [2.468, 0.58, 18.817], [5.873, 9.852, 16.045], [7.831, 3.919, 16.554], [2.512, 6.078, 18.994], [0.715, 2.31, 12.117], [9.38, 0.335, 16.175], [1.743, 6.262, 12.144], [8.963, 7.211, 14.747], [5.72, 8.503, 18.255], [7.58, 0.455, 12.195], [0.62, 6.724, 16.764], [5.504, 6.236, 12.7], [4.015, 2.53, 17.5]]}, "run_times": ["melt and quench of 2 cells with the learned potential PET-MAD, 64 runs (160 atoms): 2,020 to 5,320 s each on 4 vCPUs (AMD EPYC, Intel Xeon).", "r²SCAN relaxation, 127 runs (160 atoms): 115 to 1,219 s each on 16 vCPUs (AMD EPYC, Intel Xeon).", "HSE06 single point, 4 runs (160 atoms): 393 to 486 s each on 16 vCPUs (AMD EPYC)."]}